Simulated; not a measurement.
{"formula": "ScMgIr", "space_group": "I4mm", "property": "Mössbauer parameters", "of": {"nucleus": "193Ir"}, "method": {"name": "r²SCAN", "program": "dft", "known_error": "These runs use's own PAW data, which differ from the ground state's."}, "notes": ["Spin–orbit coupling is left out, which can move the gradients at and beside Ir. In our tests it moved some heavy elements' by next to nothing, and Bi's in Bi₂Se₃ by over half."], "caution": "The crystal's structure or ground state is in some doubt; see the notes after the results.", "structure": {"cell": {"a": 3.202, "c": 10.788}, "sites": [["Sc", "2a", 0, 0, 0], ["Mg", "2a", 0, 0, 0.2796], ["Ir", "2a", 0, 0, 0.6348]], "relaxed_in": "r²SCAN", "starting_structure": "a calculated one from the Alexandria database"}, "values": {"sites": {"Ir": {"isomer_shift_mm_per_s": 0.96, "quadrupole_splitting_mm_per_s": -0.6, "Vzz_1e21_V_per_m2": -3.92, "asymmetry": 0, "Vzz_axis": "along c"}}}, "ground_state": {"method": "r²SCAN", "program": "dft", "energy_above_hull_meV_per_atom": 116, "magnetic_order": "none"}, "notes_on_the_results": {"notes": ["The parameters are for atoms at rest. Velocities are for the γ ray of 73 keV. The splitting has the sign of eQVzz, for the ground level's tabulated quadrupole moment Q of +751 mb (Stone, IAEA, INDC(NDS)-0833, 2021).", "By Löwdin's projections in the DFT code, Ir's d orbitals hold 8.32 electrons, and dxy + dx²−y² − (dxz + dyz)/2 − dz² is −0.16, with z along the axis of Vzz. These counts move charge from anions to cations, so they compare only between sites with like neighbours, and to about 0.03 electron. A positive imbalance makes Vzz more positive, but uneven p orbitals, which aren't counted, often outweigh it.", "The isomer shift is against Ir metal, from the density at the nucleus by a straight line that is fitted to the measured shifts of 7 sites. So few sites make the known error itself unsure, and five of them are complex ions, which we calculated in salts of our own choice.", "The remaining notes are on the crystal's structure and ground state.", "The ground state's bands, in r²SCAN, touch or overlap only slightly, and that functional can close a real gap."]}, "run_times": {"this_property": ["r²SCAN single point with electric field gradients (3 atoms, 19,773 k-points): 3.4 min on 4 vCPUs (Intel Xeon).", "r²SCAN single point with electric field gradients on a coarser k-mesh as a check (3 atoms, 7,776 k-points): 47 s on 4 vCPUs (Intel Xeon).", "r²SCAN single point (3 atoms, 3,969 k-points): 26 s on 4 vCPUs (Intel Xeon).", "Together these used 18 vCPU-minutes."]}}